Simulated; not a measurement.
{"subject": "A step of wet etching: the Si–Si bond of SiHF₂–SiH₃, attacked in water by water, helped by NH₃, with 3 further water molecules", "context": "The cluster is a free molecule that stands for one site of silicon, with no lattice to hold it. The etchant is met in ammonia and the SC-1 clean. Clusters and etchants are crossed systematically, so this needn't be a workable etch, and one step's rate isn't a film's etch rate.", "cluster_smiles": "F[SiH:1](F)[SiH3:2]", "etchant_smiles": "[OH2:3].N", "numbered_atoms": "1 is the centre, 2 leaves it, and 3 or an atom like it attacks. Protons on N, O, S and halogens are free to move, so the names are of the starting forms.", "total_charge": 0, "method": {"search": "A learned potential (OrbMol-v2), with a correction for the solvent that we fitted to DFT, searched at random for the complexes, intermediates and saddles, with protons passing directly or by way of the other molecules. It kept only paths on which the named etchant breaks the named bond, though a water may bind the centre too, and which leave the cluster's other bonds whole. So an attack by another of the molecules, on another bond or on a capping group may be faster. Most of that search ran on a quicker network that we taught to copy the potential, which then refined the lowest. All structures are closed shells, so no path by way of radicals, or of the solid's own electrons and holes, was searched.", "structures_and_vibrations": "B3LYP-D4 in PySCF, in a C-PCM continuum of water with SMD's radii (but at least 2 Å for metals), then converged the lowest candidates, followed each saddle downhill to both its ends by relaxations in short steps, and gave the vibrations, by differences of its forces. Its basis is def2-SVP on H to F, and def2-TZVP on heavier atoms without the main groups' f functions, with diffuse functions on N, chalcogens and halogens. Every structure, vibration and energy here is from DFT or beyond. ", "energies": "Final energies are single points by PySCF, in the def2-TZVPD basis with density fitting, in SMD's continuum of water at 25 °C, with SMD18's radii for Br and I and at least 2 Å for each metal. Elements past Kr have def2's scalar-relativistic core potentials, and there is no other relativity, no spin–orbit coupling and no counterpoise correction. The second continuum is C-PCM, with 1.2 times the van der Waals radii (1.32 Å for H, and at least 2.4 Å for metals) and no surface tensions. The values in a vacuum are on the same structures. There most ions with two or more negative charges don't bind their last electrons, which only the basis holds in. CCSD(T) is a composite estimate of its basis limit in a vacuum, with ωB97M-V's solvation energy added: Hartree–Fock in quadruple zeta, MP2's correlation extrapolated from triple and quadruple zeta (both by PySCF), and Psi4's DLPNO-CCSD(T) less its local MP2 in triple zeta, with its normal cut-offs, but for a tight one on pairs and looser ones on triples. The bases are jun-cc-pV(n+d)Z for H, B to F and Al to Cl, cc-pwCVnZ for the d block, and aug-cc-pwCVnZ less its highest diffuse shell for the heavier p block, with core potentials from Cu on. The d block's outer cores and the heavier p block's d shells are correlated, and other cores are frozen. On 14 small reactions of ours, the local approximation was 0.014 eV (0.6% of their mean size) from canonical CCSD(T) on average, and at most 0.04 eV (3%), and bound every complex a little too weakly.", "charges_and_bond_orders": "Charges, Wiberg's bond orders (both in intrinsic atomic orbitals) and frontier levels are ωB97M-V's in SMD. Atoms are numbered by their lines in that point's own structure, and angles are in degrees.", "free_energies": "A free energy adds to each method's energy the zero-point and thermal terms of a rigid rotor and harmonic oscillator, with Grimme's free-rotor entropy for soft modes, at 1 mol/L. Each state is the lowest arrangement that was found for it, with no symmetry number or entropy of conformers, so values are for one bond. Changes of conformer and of hydrogen bonds, the moves of protons away from an intermediate's centre or within the reactants' and products' complexes, and a metal's uptake of water are all taken to be fast.", "barriers_and_rates": "The barrier is the largest rise in free energy along the path, from the separate reactants, their complex, or any intermediate that is reached before that rise's top. B3LYP-D4, with estimated thermal terms, judges which minima off the path are so reached. But where such a minimum seemed deep enough to raise the barrier, and its way in lay within about 30 kJ/mol of that top, ωB97M-V at 25 °C settles it for all methods. Every method's barrier is along the path that is lowest by ωB97M-V, which needn't be its own lowest. Rates are Eyring's, with no tunnelling or recrossing. The continuum is that of pure water at 25 °C at every temperature, which is a rough stand-in for a hot or concentrated bath, and its own entropy is counted in the energy. Bringing molecules together costs a gas's entropy here, so a barrier from the separate reactants probably grows too fast with temperature, by roughly 15 kJ/mol in 100 K, and these rates give no reliable activation energy."}, "known_errors": "These calculations missed their check against measurements, in every method. On 31 measured rates of molecules in water, ωB97M-V's barriers are 13 kJ/mol (17%) off on average, which is over a hundredfold in rate. It orders 49 of 53 clearly different pairs of molecules' rates rightly, but its differences are about as far off as the measured ones are large. Against 19 etch rates of Si, Ge and their compounds, each taken as one site's barrier, it's 27 kJ/mol (30%) off, and orders only 16 of 21 clear pairs rightly, so it doesn't predict selectivities. Its 22 activation energies are 30 kJ/mol (51%) too low on average. No molecule tested an oxidation, fluoride's attack on Si, or any bond of Si or Ge but Si–O, and nothing tested HfO₂, ZrO₂, a low-k film or any III–V compound but AlN. For Si–Si and Si–H bonds, ωB97M-V's barriers are 4 kJ/mol (5%) off on average against five etch rates of silicon, in baths with no oxidant. Water's own path also runs in such a bath, so a barrier above water's doesn't mean that this etchant slows the step. In our own tests, three new searches in place of the one, with an earlier and less thorough way of following them up, moved 102 barriers by 4 kJ/mol (6%) on average, 13 of them by over 10, and by at most 26. Converging and vibrating the structures again in a triple-zeta basis on every atom moved 21 smaller cases' barriers by 1.2 kJ/mol (1.4%) on average, and by at most 4. The forces leave out the grid's response. Adding it, on a finer grid, moved 34 structures' free energies by 0.3 kJ/mol on average (0.4% of a typical barrier), and by at most 3.", "separate_reactants": {"about": "The zero of every level is the cluster alone at 1 mol/L, and the etchant together with its waters at 1 mol/L, each in the continuum.", "cluster": {"centre": "Si2", "centre's_charge": 1.35, "centre's_neighbours": [{"atoms": "Si2–Si4", "group": "SiH₃, which leaves", "length_ang": 2.346, "bond_order": 0.95, "charge": 0.35}, {"atoms": "Si2–F1", "group": "F", "length_ang": 1.621, "bond_order": 0.63, "charge": -0.59, "hydrogen_bonds_accepted": 0, "angle_from_the_leaving_atom": 110}, {"atoms": "Si2–F3", "group": "F", "length_ang": 1.621, "bond_order": 0.63, "charge": -0.59, "hydrogen_bonds_accepted": 0, "angle_from_the_leaving_atom": 109}, {"atoms": "Si2–H5", "group": "H", "length_ang": 1.476, "bond_order": 0.89, "charge": -0.18, "angle_from_the_leaving_atom": 119}], "highest_filled_eV": -10.514, "lowest_empty_eV": 1.002}, "etchant_with_its_waters": {"molecules": "NH₃ + 4 H₂O", "highest_filled_eV": -10.638, "imaginary_modes_counted_as_real_per_cm": ["34i"]}}, "mechanism": "associative: the centre takes a new group, and the bond breaks afterwards", "lowest_path_found": [{"point": "the reactants' complex", "molecules": "Si₂H₄F₂ + NH₃ + 4 H₂O", "free_energy_at_25_C_kJ_per_mol": {"ωB97M-V": 25.1, "PBE0-D3(BJ)": 27.2, "r²SCAN-D4": 23.8, "LC-ωPBE-D3(BJ)": 27.4, "CCSD(T)": 31.7, "ωB97M-V in C-PCM": 27.2}, "energy_without_thermal_terms_by_ωB97M-V_kJ_per_mol": -31.8, "centre": "Si2", "centre's_charge": 1.31, "centre's_neighbours": [{"atoms": "Si2–Si4", "group": "SiH₃, which leaves", "length_ang": 2.342, "bond_order": 0.95, "charge": 0.35}, {"atoms": "Si2–F1", "group": "F", "length_ang": 1.644, "bond_order": 0.58, "charge": -0.61, "hydrogen_bonds_accepted": 0, "angle_from_the_leaving_atom": 105}, {"atoms": "Si2–F3", "group": "F", "length_ang": 1.624, "bond_order": 0.62, "charge": -0.59, "hydrogen_bonds_accepted": 0, "angle_from_the_leaving_atom": 113}, {"atoms": "Si2–H10", "group": "H", "length_ang": 1.471, "bond_order": 0.88, "charge": -0.18, "angle_from_the_leaving_atom": 123}]}, {"point": "saddle 1", "what": "Between the two ends of its descents, Si2–O7 forms, H20 moves from O7 to O8 and H21 moves from O8 to N6.", "unstable_mode_per_cm": "601i", "that_mode_mostly_changes": ["O8–H20", "O7–H20"], "free_energy_at_25_C_kJ_per_mol": {"ωB97M-V": 27.4, "PBE0-D3(BJ)": 21.4, "r²SCAN-D4": 15.9, "LC-ωPBE-D3(BJ)": 22.6, "CCSD(T)": 40.0, "ωB97M-V in C-PCM": 30.4}, "energy_without_thermal_terms_by_ωB97M-V_kJ_per_mol": -26.1, "centre": "Si2", "centre's_charge": 1.31, "centre's_neighbours": [{"atoms": "Si2–Si4", "group": "SiH₃, which leaves", "length_ang": 2.35, "bond_order": 0.93, "charge": 0.31}, {"atoms": "Si2–F1", "group": "F", "length_ang": 1.71, "bond_order": 0.49, "charge": -0.65, "hydrogen_bonds_accepted": 0, "angle_from_the_leaving_atom": 95}, {"atoms": "Si2–F3", "group": "F", "length_ang": 1.651, "bond_order": 0.58, "charge": -0.61, "hydrogen_bonds_accepted": 0, "angle_from_the_leaving_atom": 118}, {"atoms": "Si2–O7", "group": "OH₂", "length_ang": 1.945, "bond_order": 0.4, "charge": -0.76, "hydrogen_bonds_accepted": 1, "angle_from_the_leaving_atom": 89}, {"atoms": "Si2–H10", "group": "H", "length_ang": 1.477, "bond_order": 0.86, "charge": -0.21, "angle_from_the_leaving_atom": 125}], "other_changing_bonds": [{"atoms": "N6–H21", "length_ang": 1.617, "bond_order": 0.21}, {"atoms": "O7–H20", "length_ang": 1.181, "bond_order": 0.45}, {"atoms": "O8–H20", "length_ang": 1.242, "bond_order": 0.39}, {"atoms": "O8–H21", "length_ang": 1.037, "bond_order": 0.65}]}, {"point": "intermediate 1", "what": "an adduct", "molecules": "Si₂H₅OF₂⁻ + NH₄⁺ + 3 H₂O", "free_energy_at_25_C_kJ_per_mol": {"ωB97M-V": -23.7, "PBE0-D3(BJ)": -22.3, "r²SCAN-D4": -25.7, "LC-ωPBE-D3(BJ)": -26.6, "CCSD(T)": -11.5, "ωB97M-V in C-PCM": -16.8}, "energy_without_thermal_terms_by_ωB97M-V_kJ_per_mol": -94.4, "centre": "Si2", "centre's_charge": 1.31, "centre's_neighbours": [{"atoms": "Si2–Si4", "group": "SiH₃, which leaves", "length_ang": 2.36, "bond_order": 0.91, "charge": 0.27}, {"atoms": "Si2–F1", "group": "F", "length_ang": 1.769, "bond_order": 0.42, "charge": -0.64, "hydrogen_bonds_accepted": 1, "angle_from_the_leaving_atom": 88}, {"atoms": "Si2–F3", "group": "F", "length_ang": 1.785, "bond_order": 0.42, "charge": -0.64, "hydrogen_bonds_accepted": 1, "angle_from_the_leaving_atom": 92}, {"atoms": "Si2–O9", "group": "OH", "length_ang": 1.697, "bond_order": 0.68, "charge": -0.89, "hydrogen_bonds_accepted": 1, "angle_from_the_leaving_atom": 121}, {"atoms": "Si2–H10", "group": "H", "length_ang": 1.483, "bond_order": 0.86, "charge": -0.22, "angle_from_the_leaving_atom": 122}]}, {"point": "saddle 2", "what": "Between the two ends of its descents, Si2–Si4 breaks.", "unstable_mode_per_cm": "102i", "that_mode_mostly_changes": ["Si2–Si4"], "free_energy_at_25_C_kJ_per_mol": {"ωB97M-V": 30.1, "PBE0-D3(BJ)": 30.5, "r²SCAN-D4": 23.9, "LC-ωPBE-D3(BJ)": 43.6, "CCSD(T)": 43.5, "ωB97M-V in C-PCM": 34.5}, "energy_without_thermal_terms_by_ωB97M-V_kJ_per_mol": -33.3, "centre": "Si2", "centre's_charge": 1.69, "centre's_neighbours": [{"atoms": "Si2–Si4", "group": "SiH₃, which leaves", "length_ang": 3.102, "bond_order": 0.26, "charge": -0.24}, {"atoms": "Si2–F1", "group": "F", "length_ang": 1.619, "bond_order": 0.61, "charge": -0.59, "hydrogen_bonds_accepted": 0, "angle_from_the_leaving_atom": 87}, {"atoms": "Si2–F3", "group": "F", "length_ang": 1.637, "bond_order": 0.58, "charge": -0.61, "hydrogen_bonds_accepted": 0, "angle_from_the_leaving_atom": 166}, {"atoms": "Si2–O8", "group": "OH", "length_ang": 1.623, "bond_order": 0.79, "charge": -0.9, "hydrogen_bonds_accepted": 1, "angle_from_the_leaving_atom": 90}, {"atoms": "Si2–H10", "group": "H", "length_ang": 1.463, "bond_order": 0.83, "charge": -0.19, "angle_from_the_leaving_atom": 65}]}, {"point": "intermediate 2", "what": "an intermediate with the bond broken and a new group on the centre", "molecules": "SiH₂OF₂ + SiH₃⁻ + NH₄⁺ + 3 H₂O", "free_energy_at_25_C_kJ_per_mol": {"ωB97M-V": 16.5, "PBE0-D3(BJ)": 15.2, "r²SCAN-D4": 8.5, "LC-ωPBE-D3(BJ)": 30.9, "CCSD(T)": 26.5, "ωB97M-V in C-PCM": 21.4}, "energy_without_thermal_terms_by_ωB97M-V_kJ_per_mol": -42.9, "centre": "Si2", "centre's_charge": 1.79, "centre's_neighbours": [{"atoms": "Si2–Si4", "group": "SiH₃, which leaves", "length_ang": 3.929, "bond_order": 0, "charge": -0.3}, {"atoms": "Si2–F1", "group": "F", "length_ang": 1.611, "bond_order": 0.62, "charge": -0.58, "hydrogen_bonds_accepted": 0, "angle_from_the_leaving_atom": 77}, {"atoms": "Si2–F3", "group": "F", "length_ang": 1.606, "bond_order": 0.64, "charge": -0.58, "hydrogen_bonds_accepted": 0, "angle_from_the_leaving_atom": 161}, {"atoms": "Si2–O8", "group": "OH", "length_ang": 1.605, "bond_order": 0.83, "charge": -0.92, "hydrogen_bonds_accepted": 1, "angle_from_the_leaving_atom": 90}, {"atoms": "Si2–H10", "group": "H", "length_ang": 1.459, "bond_order": 0.85, "charge": -0.2, "angle_from_the_leaving_atom": 55}]}, {"point": "saddle 3", "what": "Between the two ends of its descents, H15 moves from O5 to Si4 and H20 moves from O7 to O5.", "unstable_mode_per_cm": "1177i", "that_mode_mostly_changes": ["O5–H15", "Si4–H15"], "free_energy_at_25_C_kJ_per_mol": {"ωB97M-V": 24.6, "PBE0-D3(BJ)": 20.0, "r²SCAN-D4": 5.1, "LC-ωPBE-D3(BJ)": 33.7, "CCSD(T)": 37.6, "ωB97M-V in C-PCM": 25.4}, "energy_without_thermal_terms_by_ωB97M-V_kJ_per_mol": -18.6, "centre": "Si2", "centre's_charge": 1.78, "centre's_neighbours": [{"atoms": "Si2–Si4", "group": "SiH₃, which leaves", "length_ang": 4.358, "bond_order": 0, "charge": -0.05}, {"atoms": "Si2–F1", "group": "F", "length_ang": 1.611, "bond_order": 0.62, "charge": -0.59, "hydrogen_bonds_accepted": 0, "angle_from_the_leaving_atom": 70}, {"atoms": "Si2–F3", "group": "F", "length_ang": 1.61, "bond_order": 0.63, "charge": -0.58, "hydrogen_bonds_accepted": 0, "angle_from_the_leaving_atom": 62}, {"atoms": "Si2–O7", "group": "OH", "length_ang": 1.599, "bond_order": 0.86, "charge": -0.94, "hydrogen_bonds_accepted": 1, "angle_from_the_leaving_atom": 77}, {"atoms": "Si2–H10", "group": "H", "length_ang": 1.46, "bond_order": 0.87, "charge": -0.19, "angle_from_the_leaving_atom": 169}], "other_changing_bonds": [{"atoms": "Si4–H15", "length_ang": 1.882, "bond_order": 0.51}, {"atoms": "O5–H15", "length_ang": 1.204, "bond_order": 0.43}, {"atoms": "O5–H20", "length_ang": 1.431, "bond_order": 0.25}, {"atoms": "O7–H20", "length_ang": 1.062, "bond_order": 0.59}]}, {"point": "the products' complex", "molecules": "SiH₃O₂F₂⁻ + SiH₄ + NH₄⁺ + 2 H₂O", "free_energy_at_25_C_kJ_per_mol": {"ωB97M-V": -142.6, "PBE0-D3(BJ)": -120.4, "r²SCAN-D4": -138.2, "LC-ωPBE-D3(BJ)": -133.1, "CCSD(T)": -131.5, "ωB97M-V in C-PCM": -137.7}, "energy_without_thermal_terms_by_ωB97M-V_kJ_per_mol": -205.4, "centre": "Si2", "centre's_charge": 1.71, "centre's_neighbours": [{"atoms": "Si2–Si4", "group": "SiH₄, which leaves", "length_ang": 4.59, "bond_order": 0, "charge": 0.57}, {"atoms": "Si2–F1", "group": "F", "length_ang": 1.738, "bond_order": 0.45, "charge": -0.64, "hydrogen_bonds_accepted": 1}, {"atoms": "Si2–F3", "group": "F", "length_ang": 1.735, "bond_order": 0.47, "charge": -0.67, "hydrogen_bonds_accepted": 0}, {"atoms": "Si2–O7", "group": "OH", "length_ang": 1.688, "bond_order": 0.68, "charge": -0.88, "hydrogen_bonds_accepted": 1}, {"atoms": "Si2–O9", "group": "OH", "length_ang": 1.688, "bond_order": 0.68, "charge": -0.89, "hydrogen_bonds_accepted": 1}, {"atoms": "Si2–H10", "group": "H", "length_ang": 1.478, "bond_order": 0.82, "charge": -0.25}]}], "barrier": {"at_25_C_kJ_per_mol": {"ωB97M-V": 53.8, "PBE0-D3(BJ)": 52.8, "r²SCAN-D4": 49.6, "LC-ωPBE-D3(BJ)": 70.2, "CCSD(T)": 55.0, "ωB97M-V in C-PCM": 51.3}, "range_over_the_methods_kJ_per_mol": 20.6, "that_range_as_percent_of_ωB97M-V's_barrier": 38, "by_ωB97M-V_it_runs": "from intermediate 1 to saddle 2", "its_parts_by_ωB97M-V_kJ_per_mol": {"energy_in_a_vacuum": 101.5, "the_continuum": -40.4, "zero_point_energy": -6.6, "thermal_enthalpy": -0.9, "minus_T_times_entropy": 0.3}, "the_same_rise_by_the_structures'_B3LYP-D4_kJ_per_mol": 63.4}, "rates": [{"celsius": 25, "barrier_by_ωB97M-V_kJ_per_mol": 53.8, "log10_of_the_rate_per_second_with_1_mol_per_L_of_etchant": {"ωB97M-V": 3.4, "PBE0-D3(BJ)": 3.5, "r²SCAN-D4": 4.1, "LC-ωPBE-D3(BJ)": 0.5, "CCSD(T)": 3.2, "ωB97M-V in C-PCM": 3.8}, "log10_of_the_dilute_rate_constant_from_the_separate_reactants_by_ωB97M-V_L_per_mol_s": 7.5}, {"celsius": 80, "barrier_by_ωB97M-V_kJ_per_mol": 53.9, "log10_of_the_rate_per_second_with_1_mol_per_L_of_etchant": {"ωB97M-V": 4.9, "PBE0-D3(BJ)": 5.0, "r²SCAN-D4": 5.5, "LC-ωPBE-D3(BJ)": 2.5, "CCSD(T)": 4.7, "ωB97M-V in C-PCM": 5.3}}], "another_path": {"mechanism": "associative: the centre takes a new group, and the bond breaks afterwards", "points": ["the reactants' complex", "saddle 1", "intermediate 1", {"point": "saddle 4", "what": "Between the two ends of its descents, Si2–Si4 breaks and H21 moves from O8 to Si4.", "unstable_mode_per_cm": "146i", "that_mode_mostly_changes": ["Si2–Si4", "Si4–H21"], "free_energy_at_25_C_kJ_per_mol": {"ωB97M-V": 30.7, "PBE0-D3(BJ)": 34.5, "r²SCAN-D4": 29.3, "LC-ωPBE-D3(BJ)": 48.2, "CCSD(T)": 42.9, "ωB97M-V in C-PCM": 37.3}, "energy_without_thermal_terms_by_ωB97M-V_kJ_per_mol": -32.4, "centre": "Si2", "centre's_charge": 1.71, "centre's_neighbours": [{"atoms": "Si2–Si4", "group": "SiH₃, which leaves", "length_ang": 3.216, "bond_order": 0.23, "charge": -0.25}, {"atoms": "Si2–F1", "group": "F", "length_ang": 1.613, "bond_order": 0.61, "charge": -0.58, "hydrogen_bonds_accepted": 0, "angle_from_the_leaving_atom": 77}, {"atoms": "Si2–F3", "group": "F", "length_ang": 1.627, "bond_order": 0.6, "charge": -0.6, "hydrogen_bonds_accepted": 0, "angle_from_the_leaving_atom": 175}, {"atoms": "Si2–O8", "group": "OH", "length_ang": 1.642, "bond_order": 0.75, "charge": -0.89, "hydrogen_bonds_accepted": 1, "angle_from_the_leaving_atom": 79}, {"atoms": "Si2–H10", "group": "H", "length_ang": 1.459, "bond_order": 0.85, "charge": -0.19, "angle_from_the_leaving_atom": 81}], "other_changing_bonds": [{"atoms": "Si4–H21", "length_ang": 2.581, "bond_order": 0.07}], "other_imaginary_modes_counted_as_real_per_cm": ["47i"]}, "the products' complex"], "barrier_at_25_C_kJ_per_mol": {"ωB97M-V": 54.5, "PBE0-D3(BJ)": 56.8, "r²SCAN-D4": 55.0, "LC-ωPBE-D3(BJ)": 74.8, "CCSD(T)": 54.4, "ωB97M-V in C-PCM": 54.1}}, "net_reaction": {"about": "That bond's reaction with the neutral reagent, between separate molecules in the continuum with no explicit water, each at 1 mol/L but for water, which is pure. Against eight measured equilibria, ωB97M-V's net reactions are 28 kJ/mol (109%) too favourable for the four in which HF replaces a borate's OH, and 6 (47%) off on average for the rest.", "smiles": "F[SiH](F)[SiH3] + O >> O[SiH](F)F + [SiH4]", "free_energy_at_25_C_kJ_per_mol": {"ωB97M-V": -135.7, "PBE0-D3(BJ)": -116.3, "r²SCAN-D4": -131.2, "LC-ωPBE-D3(BJ)": -121.9, "CCSD(T)": -132.5, "ωB97M-V in C-PCM": -140.3}, "energy_without_thermal_terms_by_ωB97M-V_kJ_per_mol": -121.0}, "starts_in_the_search": 8730, "series": ["Si–SiH₃, with H or F on the centre, in which what changes is the number of F groups on the centre", "SiHF₂–SiH₃ with each etchant"], "structures_ang": {"the separate cluster": ["F 0.744 1.172 1.769", "Si -0.167 1.025 0.436", "F 0.447 2.118 -0.592", "Si 0.087 -1.126 -0.465", "H -1.520 1.492 0.795", "H -0.664 -1.192 -1.743", "H 1.530 -1.375 -0.700", "H -0.457 -2.113 0.500"], "the reactants' complex": ["F 1.959 -2.533 1.398", "Si 0.739 -1.785 0.590", "F 1.413 -0.328 0.345", "Si 0.471 -3.008 -1.389", "O 0.430 2.958 -1.013", "N -0.003 1.159 3.140", "O -0.003 0.845 -2.738", "O -1.328 1.716 0.789", "O -1.138 -0.515 -0.627", "H -0.312 -1.696 1.615", "H 1.333 -4.219 -1.367", "H -0.946 -3.425 -1.530", "H 0.859 -2.161 -2.545", "H 0.326 2.258 -1.703", "H 0.099 3.770 -1.426", "H 1.011 1.187 3.008", "H -0.214 1.786 3.920", "H -0.229 0.212 3.456", "H -0.434 0.267 -2.064", "H 0.799 0.368 -2.999", "H -0.836 1.544 1.650", "H -0.716 2.251 0.234", "H -2.000 -0.956 -0.683", "H -1.283 0.304 -0.062"], "saddle 1": ["F -3.011 1.534 0.321", "Si -1.809 0.319 0.302", "F -2.400 -0.324 -1.099", "Si -2.498 -0.657 2.326", "O 3.288 0.256 0.038", "N 0.255 1.335 -3.030", "O -0.374 -0.991 0.217", "O 1.255 -0.615 -1.537", "O 1.683 -0.577 2.112", "H -0.713 1.298 0.154", "H -2.381 -2.141 2.286", "H -1.614 -0.175 3.426", "H -3.898 -0.310 2.689", "H 4.091 -0.287 0.012", "H 2.817 -0.016 0.865", "H 0.083 2.173 -2.468", "H -0.648 1.053 -3.419", "H 0.839 1.624 -3.819", "H -0.638 -1.926 0.200", "H 0.410 -0.828 -0.651", "H 0.900 0.156 -2.131", "H 2.060 -0.278 -1.062", "H 0.901 -0.741 1.540", "H 1.401 0.117 2.728"], "intermediate 1": ["F -2.551 -0.122 0.506", "Si -1.706 -0.104 -1.049", "F -0.840 -0.060 -2.609", "Si -0.497 -2.002 -0.339", "O 1.847 0.386 -2.438", "N 0.570 1.514 1.535", "O 2.662 0.174 0.184", "O -1.416 0.033 2.990", "O -1.164 1.464 -0.692", "H -2.996 -0.226 -1.770", "H 0.561 -2.464 -1.279", "H 0.154 -1.774 0.982", "H -1.436 -3.147 -0.148", "H 0.892 0.190 -2.564", "H -0.079 1.693 0.739", "H 0.881 2.396 1.953", "H 0.044 0.951 2.233", "H 1.389 0.984 1.159", "H 2.750 -0.768 0.396", "H -1.193 -0.866 3.277", "H 2.309 -0.233 -3.023", "H -1.886 -0.087 2.137", "H -0.664 1.868 -1.418", "H 2.369 0.198 -0.760"], "saddle 2": ["F 0.813 -0.684 -2.194", "Si -0.363 0.429 -2.219", "F 0.333 1.479 -3.264", "Si -2.146 -1.674 -0.796", "O -1.178 0.919 1.592", "N 1.048 -1.707 0.606", "O 1.997 2.395 0.084", "O -0.420 1.373 -0.900", "O 1.508 0.643 2.097", "H -1.561 0.045 -2.964", "H -3.373 -0.779 -0.857", "H -2.595 -2.594 0.334", "H -2.463 -2.582 -1.973", "H -0.271 0.794 1.958", "H -1.646 0.092 1.789", "H 1.277 -0.865 1.184", "H 0.117 -1.576 0.130", "H 1.771 -1.842 -0.109", "H 1.939 3.341 0.291", "H 1.140 2.172 -0.343", "H -0.795 1.084 -0.018", "H 1.010 -2.537 1.207", "H 2.049 0.727 2.897", "H 1.810 1.347 1.468"], "intermediate 2": ["F 0.706 -0.493 -2.198", "Si -0.323 0.741 -2.321", "F 0.250 1.603 -3.548", "Si -2.363 -1.924 -0.277", "O -1.207 0.912 1.229", "N 1.036 -1.702 0.612", "O 2.227 2.318 0.214", "O -0.245 1.684 -1.024", "O 1.391 0.616 2.168", "H -1.636 0.218 -2.686", "H -3.588 -1.165 -0.771", "H -3.091 -3.057 0.434", "H -2.050 -2.660 -1.574", "H -0.373 0.789 1.739", "H -1.483 -0.005 0.959", "H 1.270 -0.900 1.241", "H -0.003 -1.696 0.426", "H 1.535 -1.601 -0.279", "H 2.296 3.262 0.427", "H 1.397 2.232 -0.301", "H -0.664 1.407 -0.128", "H 1.303 -2.588 1.054", "H 1.814 0.713 3.034", "H 1.799 1.296 1.572"], "saddle 3": ["F 1.547 -0.368 -1.201", "Si 1.140 -1.751 -0.481", "F 0.635 -2.674 -1.699", "Si -2.199 -0.294 -2.872", "O -1.685 0.264 0.116", "N 0.327 2.183 0.189", "O -0.012 -1.514 0.602", "O 2.256 1.162 1.960", "O 0.912 -0.919 3.166", "H 2.337 -2.365 0.087", "H -3.196 0.539 -3.652", "H -0.976 -0.147 -3.753", "H -2.646 -1.688 -3.262", "H -2.521 0.246 0.608", "H -1.952 0.065 -1.041", "H 0.698 2.248 -0.764", "H 0.040 3.117 0.497", "H 1.071 1.811 0.830", "H -0.501 1.534 0.194", "H -0.774 -0.792 0.442", "H 1.815 0.421 2.444", "H 3.016 0.755 1.516", "H 0.478 -1.210 2.334", "H 0.189 -0.623 3.740"], "the products' complex": ["F -0.524 -0.076 -2.271", "Si -1.055 -1.393 -1.268", "F -1.586 -2.705 -0.265", "Si -0.294 -0.694 3.205", "O -0.735 1.909 0.678", "N 1.757 0.848 -0.157", "O -1.988 -0.291 -0.393", "O 1.627 1.440 -2.978", "O 0.548 -1.625 -0.794", "H -1.603 -2.071 -2.462", "H -0.095 -1.744 4.236", "H -0.236 0.640 3.849", "H -1.618 -0.882 2.566", "H -1.242 1.167 0.266", "H -1.000 2.700 0.185", "H 2.568 0.912 0.465", "H 0.803 0.923 -2.856", "H 0.938 1.358 0.243", "H 1.972 1.244 -1.090", "H -2.470 -0.702 0.340", "H 1.330 2.325 -3.242", "H 1.470 -0.145 -0.295", "H 0.656 -2.336 -0.145", "H 0.775 -0.803 2.185"], "saddle 4": ["F -0.788 -0.762 -1.103", "Si -1.303 0.679 -1.612", "F -0.336 0.875 -2.906", "Si -3.000 0.200 1.077", "O 0.600 -0.423 2.043", "N 1.472 -2.204 0.051", "O 1.683 1.619 0.455", "O -0.824 1.962 -0.706", "O 2.632 -0.133 -1.471", "H -2.645 0.619 -2.182", "H -4.075 0.829 1.954", "H -2.231 -0.507 2.196", "H -3.793 -1.009 0.602", "H 0.961 0.372 1.589", "H -0.369 -0.316 2.018", "H 0.711 -2.701 -0.422", "H 2.160 -2.883 0.391", "H 1.925 -1.533 -0.615", "H 2.155 2.406 0.766", "H 0.856 1.944 0.037", "H -1.389 1.965 0.101", "H 1.087 -1.644 0.851", "H 2.144 0.074 -2.283", "H 2.367 0.570 -0.832"]}, "run_times": ["search by a learned potential (OrbMol-v2) plus a model of solvation (24 atoms): 573 s on 32 vCPUs (Intel Xeon).", "convergence of saddles, with the descents to their ends, by B3LYP-D4 in C-PCM water, in PySCF, 4 runs (24 atoms): 527 to 914 s each on 8 vCPUs (AMD EPYC).", "relaxation of the lowest candidates by B3LYP-D4 in C-PCM water, in PySCF, 4 runs (24 atoms): 249 to 408 s each on 8 vCPUs (AMD EPYC, Intel Xeon).", "vibrations by B3LYP-D4 in C-PCM water, in PySCF, 8 runs (24 atoms): 405 to 686 s each on 16 vCPUs (AMD EPYC, Intel Xeon).", "search by a learned potential (OrbMol-v2) plus a model of solvation, 4 runs (3 to 8 atoms): 10 to 119 s each on 4 vCPUs (AMD EPYC).", "relaxation of the lowest candidates by B3LYP-D4 in C-PCM water, in PySCF, 5 runs (3 to 16 atoms): 15 to 155 s each on 4 vCPUs (AMD EPYC).", "vibrations by B3LYP-D4 in C-PCM water, in PySCF, 5 runs (3 to 16 atoms): 7 to 267 s each on 4 vCPUs (AMD EPYC).", "search by a learned potential (OrbMol-v2) plus a model of solvation (16 atoms): 433 s on 16 vCPUs (AMD EPYC).", "def2-TZVPD single points in PySCF, in four functionals in SMD water, and in ωB97M-V also in C-PCM and a vacuum, 13 runs (3 to 24 atoms): 18 to 717 s each on 4 vCPUs (AMD EPYC, Intel Xeon)."]}